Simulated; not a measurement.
{"formula": "NbCo2Cu", "space_group": "P4/mmm", "property": "plasma frequency and Fermi velocity", "method": {"name": "r²SCAN", "program": "The DFT code and BoltzTraP2 26.3.1", "known_error": "In our tests on 28 metals, its plasma frequencies missed the measured ones by 13% in the median and were mostly too high, most of all in the magnets Fe and FeSn, at 1.7 and 2.6 times the measured."}, "notes": ["BoltzTraP2 interpolated the bands from 1274 irreducible k-points. The sums over the Fermi surface are at 300 K, without spin–orbit coupling. The plasma frequency is Drude's, unscreened. All electrons are taken to have one mean free path λ, which isn't calculated. Correlations that make electrons heavier are left out.", "These are the figures of the magnetic order that is given, and can change much with that order.", "The remaining notes are on the crystal's structure and ground state.", "r²SCAN puts the magnetic metals Cr, Fe and Co too low in energy beside many of their compounds, so one that has been made can seem unstable, most of all where that element is among its competing phases.", "r²SCAN can give a metal moments that are too large, or that the real one lacks, and can choose the wrong order."], "values": {"plasma_frequency_eV": 1.75, "rms_fermi_velocity_1e5_m_per_s": 3.28, "resistivity_times_mean_free_path_1e-16_ohm_m2": 58.2, "lowest_plasma_frequency_eV": 1.61, "highest_plasma_frequency_eV": 1.99, "resistivity_times_mean_free_path_along_best_axis_1e-16_ohm_m2": 48.0, "resistivity_times_mean_free_path_along_worst_axis_1e-16_ohm_m2": 65.1}, "structure": {"cell": {"a": 3.828, "c": 3.344}, "sites": [["Nb", "1a", 0, 0, 0], ["Co", "2e", 0, 0.5, 0.5], ["Cu", "1c", 0.5, 0.5, 0]], "relaxed_in": "r²SCAN", "starting_structure": "a calculated one from the Alexandria database"}, "ground_state": {"method": "r²SCAN", "program": "dft", "energy_above_hull_meV_per_atom": 112, "magnetic_order": "antiferromagnetic"}, "notes_on_the_results": {"notes": ["The plasma frequency is 1.61 eV in the ab plane and 1.99 along c, with a root mean square of 1.75. On their own k-mesh, these sums have 0.13 states per eV and atom at the Fermi level.", "The resistivity times λ is 65.1 × 10⁻¹⁶ Ω m² in the ab plane and 48.0 along c, with a harmonic mean of 58.2."]}, "run_times": {"this_property": ["r²SCAN single point with band energies, 9 runs (8 atoms, 2,250 k-points, spin-polarised): from 27 s (bands at 84 k-points) to 41 s (bands at 320 k-points) on 16 vCPUs (AMD EPYC), summing to 5.2 min.", "BoltzTraP2, band interpolation and Boltzmann transport, 4 runs (8 atoms, 16 bands): from 5 s (84 irreducible k-points) to 14 s (1,274 irreducible k-points) on 4 vCPUs, summing to 34 s.", "Together these used 85 vCPU-minutes."]}}